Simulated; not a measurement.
{"formula": "Ta2RhIrSn2", "space_group": "Pm", "property": "orbital make-up of the electronic states", "method": {"name": "r²SCAN, with Löwdin's projections of the states", "program": "our DFT code", "known_error": "In our tests on 61 crystals, our DFT code and VASP agreed within 0.05 eV on a centre and 1 point on a share nine times in ten, but another choice of orbitals often changes a share by 10 to 60% of itself, and typically moves a centre by 0.1 eV, or by 0.3 for an early metal's d and 0.7 for a metal's p."}, "notes": ["Our DFT code projects the states on free atoms' orbitals, made orthogonal by Löwdin's method, and our own script averages over energy, so counts and shares are approximate.", "A shell's centre is the mean energy of the middle 80% of its filled states, over all its element's atoms, and its marks are the means around their 10% and 90% points. Its count includes its share of the bonds, so a formally empty shell has one too.", "Energies are from the valence-band top, and states are counted down to −12 eV, or −17 for Ta 5d, Sn 5s and Sn 5p. A shell may have gaps between its marks, so its centre is a mean and needn't be a level. Weight in a distant band can pull a mark far out, and the centre too.", "The shares of the highest filled and the lowest empty state are means over any states that are degenerate with them. Those within 0.3 eV can differ, since a flatter band nearby can outweigh that state.", "The rest of the states lies in shells that aren't named, such as most elements' outer s, or in no orbital, as between the atoms. Most metals' empty p shells aren't projected on, so their neighbours' counts and shares take in part of that weight.", "These states are calculated without spin–orbit coupling, which would split Ir 5d, Sn 5p and Ta 5d.", "The remaining notes are on the crystal's structure and ground state.", "In an intermetallic compound, boride, carbide or silicide of a transition metal, the gap in r²SCAN can be too wide as well as too narrow."], "structure": {"cell": {"a": 7.563, "b": 4.367, "c": 14.48, "beta": 100.03}, "sites": [["Ta", "1a", 0, 0, 0], ["Ta", "1a", 0.2492, 0, 0.7493], ["Ta", "1a", 0.4987, 0, 0.4987], ["Ta", "1a", 0.7495, 0, 0.2492], ["Ta", "1b", 0.0013, 0.5, 0.4998], ["Ta", "1b", 0.2507, 0.5, 0.2499], ["Ta", "1b", 0.5007, 0.5, 1], ["Ta", "1b", 0.7512, 0.5, 0.7497], ["Rh", "1a", 0.0626, 0, 0.1875], ["Rh", "1a", 0.5628, 0, 0.6868], ["Rh", "1a", 0.8124, 0, 0.4366], ["Rh", "1b", 0.563, 0.5, 0.1875], ["Ir", "1a", 0.3128, 0, 0.9373], ["Ir", "1b", 0.0624, 0.5, 0.6868], ["Ir", "1b", 0.3124, 0.5, 0.4366], ["Ir", "1b", 0.8128, 0.5, 0.9373], ["Sn", "1a", 0.1213, 0, 0.3734], ["Sn", "1a", 0.3756, 0, 0.1264], ["Sn", "1a", 0.6244, 0, 0.873], ["Sn", "1a", 0.8712, 0, 0.6229], ["Sn", "1b", 0.1256, 0.5, 0.8748], ["Sn", "1b", 0.3788, 0.5, 0.6255], ["Sn", "1b", 0.6283, 0.5, 0.3742], ["Sn", "1b", 0.876, 0.5, 0.1265]], "relaxed_in": "r²SCAN", "starting_structure": "a calculated one from the Open Quantum Materials Database"}, "values": {"filled_shells": {"Ta 5d": {"electrons_per_atom": 3.8, "centre_eV": -2.02, "lower_mark_eV": -5.2, "upper_mark_eV": -0.3}, "Rh 4d": {"electrons_per_atom": 8.3, "centre_eV": -2.91, "lower_mark_eV": -4.3, "upper_mark_eV": -1.4}, "Ir 5d": {"electrons_per_atom": 8.0, "centre_eV": -3.1, "lower_mark_eV": -4.6, "upper_mark_eV": -1.5}, "Sn 5s": {"electrons_per_atom": 1.3, "centre_eV": -7.73, "lower_mark_eV": -9.1, "upper_mark_eV": -3.0}, "Sn 5p": {"electrons_per_atom": 3.0, "centre_eV": -2.81, "lower_mark_eV": -5.2, "upper_mark_eV": -0.4}}, "shares_within_0.3_eV_of_the_valence_band_top_percent": {"Ta 5d": 54, "Sn 5p": 20, "Ir 5d": 12, "Rh 4d": 9, "the rest": 6}, "shares_within_0.3_eV_of_the_conduction_band_bottom_percent": {"Ta 5d": 91, "Sn 5p": 4, "Rh 4d": 1, "Ir 5d": 1, "the rest": 3}, "shares_of_the_highest_filled_state_percent": {"Ta 5d": 40, "Ir 5d": 26, "Sn 5p": 16, "Rh 4d": 11, "the rest": 7}, "shares_of_the_lowest_empty_state_percent": {"Ta 5d": 98, "the rest": 2}}, "ground_state": {"method": "r²SCAN", "program": "our DFT code", "energy_above_hull_meV_per_atom": 0, "magnetic_order": "none"}, "run_times": {"this_property": ["Our DFT code, r²SCAN single point with density of states (24 atoms, 72 k-points, 416-point k-mesh for the density of states): 5.9 min on 16 vCPUs (Intel Xeon)."]}}